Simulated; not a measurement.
{"formula": "Co3Zn4", "space_group": "I4/mmm", "property": "magnetocrystalline anisotropy and orbital moments", "method": {"name": "r²SCAN with spin–orbit coupling, in the projected form, by second variation, summed by tetrahedra", "program": "dft", "known_error": "On 20 ferromagnetic metals in our tests, given their measured structures and orders, it had the measured easy direction for 16 and the anisotropy constant within a factor of two for 10, but another order can reverse its sign. r²SCAN has no unique form for spins that can tilt. On 60 random magnets with small cells, in the DFT code but with smearing, older PAW data and coarser k-meshes, the spin–orbit part in its multicollinear form, which we trust less, differed from the projected form's by a median of 21%, and had the other sign for 6. In the projected form, second variation came within 10% of self-consistent runs for 56 of the 58 of those that had both."}, "notes": ["The anisotropy field is 2K/M, the magnetic hardness is √(K/μ₀M²), and the bound on the energy product is for a coercivity as large as that field.", "The anisotropy is for 0 K, and includes the dipolar energy. We haven't tested the orbital moments against measurements.", "An element's sites are numbered as they come in the structure.", "The remaining notes are on the crystal's structure and ground state.", "r²SCAN puts the magnetic metals Cr, Fe and Co too low in energy beside many of their compounds, so one that has been made can seem unstable, most of all where that element is among its competing phases.", "r²SCAN can give a metal moments that are too large, or that the real one lacks, and can choose the wrong order."], "structure": {"cell": {"a": 2.682, "c": 24.156}, "sites": [["Co", "2a", 0, 0, 0], ["Co", "4e", 0, 0, 0.2792], ["Zn", "4e", 0, 0, 0.1502], ["Zn", "4e", 0, 0, 0.429]], "relaxed_in": "r²SCAN", "starting_structure": "a calculated one from the Alexandria database"}, "values": {"anisotropy_constant_MJ_per_m3": 0.11, "anisotropy_energy_meV_per_magnetic_atom": 0.019, "easy_axis": "c", "direction_is_clear_of_the_k_point_error": true, "anisotropy_field_T": 0.4, "magnetic_hardness_parameter": 0.54, "bound_on_the_energy_product_kJ_per_m3": 91, "spin_magnetisation_T": 0.68, "orbital_moments_μB": {"spins along c": {"Co1": 0.067, "Co2": 0.08}, "spins along a": {"Co1": 0.071, "Co2": 0.078}}}, "ground_state": {"method": "r²SCAN", "program": "dft", "energy_above_hull_meV_per_atom": 70, "magnetic_order": "ferromagnetic"}, "notes_on_the_results": {"notes": ["Spin–orbit coupling is added to the collinear state by second variation. In r²SCAN the spin moments within atomic spheres are Co1 1.66, Co2 1.84 μB.", "The easy axis is c. Spins at right angles to it, along a, cost 0.0193 meV per magnetic atom more, so K = 0.107 MJ/m³, to within about 0.024 from the k-points and how they are summed.", "In meV per magnetic atom, the energy along a less that along c is made of +0.046 from spin–orbit coupling in second variation with smearing, +0.009 from removing the smearing and −0.035 from the dipolar fields between the atoms (without a sample's shape). Half the change in each element's spin–orbit energy is Co +0.039, Zn +0.005. That splits what two elements cause together equally between them, and would add up to the first part if second order were exact.", "Orbital moments are means over a site's atoms, projected on orthogonalised (Löwdin) atomic orbitals, in second variation, and positive where parallel to the atom's spin.", "The dipolar part is summed over the spin density of the run without spin–orbit coupling. It leaves out each atom's field on itself, taking an atom to be all the points that lie nearest to it. With touching spheres as the atoms, it would be −0.034 meV per magnetic atom, in place of −0.035.", "In its projected form, r²SCAN sees the spin density only along the direction that is being tested, so a tilt of the spins away from that direction has no exchange field.", "The finest k-mesh has 5,400 points. The directions' energies are summed on it by tetrahedra, which have no smearing but converge more slowly with the k-mesh. The density, the spin and orbital moments and the elements' shares have a Gaussian smearing of 0.1 eV. The PAW data and the cutoff, of 561 eV, are the defaults of the DFT code."]}, "run_times": {"this_property": ["r²SCAN single point (7 atoms, 675 k-points, spin-polarised): 25 s on 4 vCPUs (Intel Xeon).", "NumPy and SciPy, dipolar sum over the spin density: 2 s on 4 vCPUs (Intel Xeon).", "r²SCAN single point with force-theorem magnetic anisotropy, continued from the converged state (7 atoms, 675 k-points, 5,400-point k-mesh for the non-self-consistent bands, spin-polarised): 2.4 min on 4 vCPUs (Intel Xeon).", "Together these used 11 vCPU-minutes."]}}